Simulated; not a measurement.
{"formula": "RbCuMnS3", "space_group": "P2_1/m", "property": "relaxed structure and formation energy", "method": {"name": "r²SCAN", "program": "dft", "known_error": "On magnetic metals in our tests, it missed measured formation enthalpies by 0.08 eV per atom and volumes by 2% on average. Its competing phases and elements may have used any of our builds. Put on one zero, their energies agreed within 0.13 meV per atom in nine of ten, but about one magnetic run in fifty ended in another state."}, "notes": ["A learned potential took the relaxation's first steps, and DFT finished it. No distortion of lower symmetry was looked for, except any that an order of spins or orbitals brings, so the crystal may be unstable against one.", "The hull is built from a list of measured and predicted phases of these elements, in the same method. Most of those were relaxed by a learned potential and then loosely by DFT, which in a few left the potential's cell as it was.", "In our tests the cohesive energies of 22 transition metals missed by 0.4 eV per atom on average, and a compound carries its elements' errors in proportion.", "The states at the Fermi level are averaged over about 0.1 eV.", "A label such as S1 counts that element's sites, in the structure's order.", "The formation energy is relative to bcc Rb, fcc Cu, antiferromagnetic δ-Mn (lower in r²SCAN than its usual form) and orthorhombic S₈.", "Our list of phases has no other structure of this formula, so none was compared.", "Without a U, r²SCAN can turn an insulating sulfide or selenide with moments into a metal, as r²SCAN did GaV₄S₈ in our tests, though most such metals had no gap in HSE06 either.", "r²SCAN can give a metal moments that are too large, or that the real one lacks, and can choose the wrong order."], "caution": "Some of these results are doubtful; see the notes after them.", "structure": {"cell": {"a": 8.383, "b": 3.641, "c": 9.189, "beta": 113.79}, "sites": [["Rb", "2e", 0.2322, 0.25, 0.2647], ["Cu", "2e", 0.0767, 0.25, 0.5996], ["Mn", "2e", 0.6754, 0.25, 0.149], ["S", "2e", 0.1391, 0.25, 0.8636], ["S", "2e", 0.5213, 0.25, 0.8672], ["S", "2e", 0.7724, 0.25, 0.4311]], "relaxed_in": "r²SCAN", "before_relaxation": {"source": "a calculated one from the Alexandria database", "space_group": "P2_1/m", "cell": {"a": 8.319, "b": 3.625, "c": 9.324, "beta": 114.68}, "sites": [["Rb", "2e", 0.2371, 0.25, 0.268], ["Cu", "2e", 0.0797, 0.25, 0.6024], ["Mn", "2e", 0.6761, 0.25, 0.1504], ["S", "2e", 0.1401, 0.25, 0.8633], ["S", "2e", 0.5219, 0.25, 0.8721], ["S", "2e", 0.765, 0.25, 0.4277]]}}, "values": {"formation_energy_eV_per_atom": -0.874, "energy_above_hull_meV_per_atom": 27, "cohesive_energy_eV_per_atom": 3.66, "band_gap_eV": 0.0, "states_at_fermi_level_per_eV_per_atom": 0.31, "unenhanced_sommerfeld_coefficient_mJ_per_K2_per_mol_of_atoms": 0.72, "density_g_per_cm3": 3.88, "volume_Å3_per_atom": 21.39, "magnetic_order": "ferromagnetic", "kind_of_order_is_decided_in_this_method": false, "net_moment_μB_per_formula_unit": 3.02, "dimensions_of_bonding": 3, "is_polar": false, "nearest_neighbours_Å": {"Cu–S": 2.27, "Mn–S": 2.38, "Rb–S": 3.33}, "neighbours": {"Rb": "7 S at 3.33 to 3.45 Å", "Cu": "4 S (1 at 2.27, 2 at 2.30 and 1 at 2.39 Å) and 2 Cu at 2.53 Å [CuS₄ tetrahedron, angles 103 to 115°]", "Mn": "6 S (2 at 2.38, 2 at 2.42 and 2 at 2.43 Å) [MnS₆ octahedron, angles 82 to 98°]", "S1": "1 Cu at 2.27 Å, 2 Mn at 2.43 Å and 3 Rb (2 at 3.38 and 1 at 3.45 Å)", "S2": "3 Mn (1 at 2.38 and 2 at 2.42 Å) and 2 Rb at 3.33 Å", "S3": "3 Cu (2 at 2.30 and 1 at 2.39 Å), 1 Mn at 2.38 Å and 2 Rb at 3.35 Å"}, "shortest_distances_of_other_pairs_Å": {"Cu–Mn": 3.02, "Mn–Mn": 3.6, "Rb–Rb": 3.64, "Rb–Cu": 3.76}, "lowest_mixture_of_other_formulas": [{"formula": "Rb2Mn3S4", "space_group": "Ibam", "share_of_atoms": 0.352, "formation_energy_eV_per_atom": -1.313, "structure_is_from": "the Materials Project"}, {"formula": "RbCu3S3", "space_group": "Pm-3n", "share_of_atoms": 0.331, "formation_energy_eV_per_atom": -0.599, "structure_is_from": "Alexandria"}, {"formula": "CuMn2S4", "space_group": "Fd-3m", "share_of_atoms": 0.173, "formation_energy_eV_per_atom": -0.788, "structure_is_by_analogy": true}, {"formula": "Rb2S5", "space_group": "P2_12_12_1", "share_of_atoms": 0.144, "formation_energy_eV_per_atom": -0.722, "structure_is_from": "the Materials Project"}], "energy_above_that_mixture_meV_per_atom": 27}, "notes_on_the_results": {"notes": ["Through its 4 S, Cu shares edges with 2 Cu and 2 Mn, and corners with 2 Cu (Cu–S–Cu 105°) and 1 Mn. Through its 6 S, Mn shares edges with 2 Cu and 4 Mn, and a corner with 1 Cu. That count leaves out Rb.", "The magnetic order is undecided, since the lowest states are too close to rank with confidence."]}, "run_times": {"relaxation_and_ground_state": ["The learned potential PET-OMat, first guess at the structure, which DFT may not use (12 atoms): 10 s on 4 vCPUs (Intel Xeon).", "r²SCAN single point (12 atoms, 40 k-points, spin-polarised): 13 s on 4 vCPUs (AMD EPYC).", "r²SCAN single point, 17 runs (spin-polarised): from 7 s (12 atoms, 160 k-points, light settings) to 1.8 min (48 atoms, 96 k-points) on 16 vCPUs (Intel Xeon), summing to 8.2 min.", "r²SCAN relaxation, 3 runs (spin-polarised): from 30 s (12 atoms, 168 k-points, 6 steps) to 1.8 min (48 atoms, 96 k-points, 4 steps) on 16 vCPUs (Intel Xeon), summing to 3.2 min.", "r²SCAN single point with band energies, 2 runs (12 atoms, 384 k-points, spin-polarised): 27 s (bands at 21 k-points) and 62 s (bands at 251 k-points) on 16 vCPUs (Intel Xeon).", "Together these used 3.5 vCPU-hours."]}}